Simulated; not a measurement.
{"formula": "RhAsS", "space_group": "Pca2_1", "property": "a calculation that gave no result", "of": {"calculation": "a switching path"}, "method": {"name": "a switching path, for the crystal as relaxed in r²SCAN", "program": "The DFT code for the ground state"}, "notes": ["The remaining notes are on the crystal's structure and ground state.", "The gap in r²SCAN is typically 20 to 30% too narrow, by our tests."], "structure": {"cell": {"a": 5.808, "b": 5.818, "c": 5.8}, "sites": [["Rh", "4a", 0.0001, 0.2469, 0], ["As", "4a", 0.1145, 0.6339, 0.1146], ["S", "4a", 0.1133, 0.1366, 0.3875]], "relaxed_in": "r²SCAN", "starting_structure": "a calculated one from the Open Quantum Materials Database"}, "ground_state": {"method": "r²SCAN", "program": "dft", "energy_above_hull_meV_per_atom": 0, "magnetic_order": "none"}, "notes_on_the_results": {"notes": ["The polarisation would be the change from a reference, a non-polar structure halfway to the reversed crystal, and each near one that DFT was given couldn't be relaxed, or changed too far as it relaxed. The search went on to far references, which take a large shear, or a shift of over 1.2 Å for some atom or 0.56 Å as a root mean square. A far one, in space group Pbcm, lies 584 meV per atom above the crystal. It gives no polarisation, since it has no gap, or one under 0.15 eV, in r²SCAN (whose gaps are usually too narrow). A far one, in space group Cmcm, lies 852 meV per atom above the crystal. It gives no polarisation, since it has no gap, or one under 0.15 eV, in r²SCAN (whose gaps are usually too narrow). Of five far references that were found, DFT was given only the two that a learned potential, PET-OMat, chose after relaxing each itself. No value here is the potential's."]}, "run_times": {"this_calculation": ["r²SCAN relaxation, 3 runs (12 atoms, 54 k-points): from 29 s (10 steps) to 52 s (16 steps) on 4 vCPUs (AMD EPYC), summing to 1.9 min.", "r²SCAN relaxation, 4 runs (12 atoms): from 13 s (200 k-points, 6 steps) to 17 s (432 k-points, 5 steps) on 16 vCPUs (AMD EPYC), summing to 61 s.", "r²SCAN single point, 3 runs (12 atoms): from 26 s (392 k-points) to 28 s (420 k-points) on 4 vCPUs (AMD EPYC), summing to 81 s.", "The learned potential PET-OMat, screening of polarisation-switching paths (12 atoms, 5 paths): 23 s on 4 vCPUs (AMD EPYC).", "Together these used 31 vCPU-minutes."]}}